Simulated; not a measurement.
{"formula": "MgMnZn4", "space_group": "F-43m", "property": "magnetocrystalline anisotropy and orbital moments", "method": {"name": "r²SCAN with spin–orbit coupling, in the projected form, by second variation, summed by tetrahedra", "program": "dft", "known_error": "On 20 ferromagnetic metals in our tests, given their measured structures and orders, it had the measured easy direction for 16 and the anisotropy constant within a factor of two for 10, but another order can reverse its sign. r²SCAN has no unique form for spins that can tilt. On 60 random magnets with small cells, in the DFT code but with smearing, older PAW data and coarser k-meshes, the spin–orbit part in its multicollinear form, which we trust less, differed from the projected form's by a median of 21%, and had the other sign for 6. In the projected form, second variation came within 10% of self-consistent runs for 56 of the 58 of those that had both."}, "notes": ["In the calculated order, spins are opposed in half of the Mn–Mn pairs at 5.05 Å and in all at 7.14 Å. The real crystal's pattern can be another.", "The anisotropy is for 0 K, and includes the dipolar energy. We haven't tested the orbital moments against measurements.", "The remaining notes are on the crystal's structure and ground state.", "r²SCAN can give a metal moments that are too large, or that the real one lacks, and can choose the wrong order."], "caution": "The crystal's structure or ground state is in some doubt; see the notes after the results.", "structure": {"cell": {"a": 7.136}, "sites": [["Mg", "4a", 0, 0, 0], ["Mn", "4c", 0.25, 0.25, 0.25], ["Zn", "16e", 0.6246, 0.6246, 0.6246]], "relaxed_in": "r²SCAN", "starting_structure": "a calculated one from the Alexandria database"}, "values": {"anisotropy_constant_MJ_per_m3": -0.16, "anisotropy_energy_meV_per_magnetic_atom": -0.092, "easy_plane_at_right_angles_to": "[1 −1 1]", "direction_is_clear_of_the_k_point_error": true, "orbital_moments_μB": {"spins along [1 −1 1]": {"Mn": 0.01}, "spins along [110]": {"Mn": 0.013}}}, "ground_state": {"method": "r²SCAN", "program": "dft", "energy_above_hull_meV_per_atom": 14, "magnetic_order": "antiferromagnetic"}, "notes_on_the_results": {"notes": ["Spin–orbit coupling is added to the collinear state by second variation. In r²SCAN the spin moments within atomic spheres are Mn ±4.11, Zn ±0.02 μB.", "The spins lie in the plane at right angles to [1 −1 1]. Along [1 −1 1] they cost 0.092 meV per magnetic atom more, so K = −0.162 MJ/m³, to within about 0.003 from the k-points and how they are summed. The order has less symmetry than the crystal, and this is for the domain whose spins are reversed by the shortest step along [101] and kept by that along [011].", "In meV per magnetic atom, the energy along [110] less that along [1 −1 1] is made of −0.043 from spin–orbit coupling in second variation with smearing, +0.002 from removing the smearing and −0.051 from the dipolar fields between the atoms (without a sample's shape). Half the change in each element's spin–orbit energy is Mg +0.000, Mn −0.042, Zn −0.001. That splits what two elements cause together equally between them, and would add up to the first part if second order were exact.", "Orbital moments are means over a site's atoms, projected on orthogonalised (Löwdin) atomic orbitals, in second variation, and positive where parallel to the atom's spin.", "The dipolar part is summed over the spin density of the run without spin–orbit coupling. It leaves out each atom's field on itself, taking an atom to be all the points that lie nearest to it.", "In its projected form, r²SCAN sees the spin density only along the direction that is being tested, so a tilt of the spins away from that direction has no exchange field.", "The finest k-mesh has 2,048 points. The directions' energies are summed on it by tetrahedra, which have no smearing but converge more slowly with the k-mesh. The density, the spin and orbital moments and the elements' shares have a Gaussian smearing of 0.1 eV. The PAW data and the cutoff, of 528 eV, are the defaults of the DFT code.", "The remaining notes are on the crystal's structure and ground state.", "In its magnetic order, a distortion strains the crystal by up to 0.4% and shifts atoms by up to 0.03 Å, which is averaged out in the structure that is given."]}, "run_times": {"this_property": ["r²SCAN single point (12 atoms, 256 k-points, spin-polarised): 47 s on 4 vCPUs (Intel Xeon).", "NumPy and SciPy, dipolar sum over the spin density: 9 s on 4 vCPUs (Intel Xeon).", "r²SCAN single point with force-theorem magnetic anisotropy, continued from the converged state (12 atoms, 256 k-points, 2,048-point k-mesh for the non-self-consistent bands, spin-polarised): 13 min on 4 vCPUs (Intel Xeon).", "Together these used 55 vCPU-minutes."]}}